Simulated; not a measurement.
{"material": "amorphous SiO₂/largely crystalline HfO₂ with an oxide layer of 75% Yb and 25% In", "family": "dipole layers between amorphous silica and largely crystalline hafnia", "design": {"dopant": "Yb", "codopant": "In", "share": 25}, "added_cations_1e14_per_cm2": {"In": 1.81, "Yb": 5.44}, "method": "Learned potentials made this structure. NEP89 quenched the two films, and PET-MAD relaxed them, and then, with every mass set to 25 u, melted the middle of the stack at 5000 K, held it at 3200 K for 4.5 ps, cooled it to 1400 K in 9 ps and then to 100 K, and relaxed it. r²SCAN in VASP at 420 eV (PAW, Γ point, dipole correction) then relaxed it for up to 12 steps, towards 0.12 eV/Å. Atoms tagged 0 stayed where the potentials put them, and those tagged 2 moved as one body. A threshold shift is the vacuum step of a blank, which is the same stack with a layer of HfO₂, less this stack's. The learned potential is poor for open 4f shells, so it melted Lu in place of Yb, and only the DFT relaxation tells the two apart. There Yb is trivalent, with its 4f electrons held in the core, so their levels are left out of the gap. Our DFT code has no PAW file of Eu, Gd or Yb with 4f in the core, so VASP calculated these cells. The undoped ones are our DFT code's.", "check_against_measurements": "This method missed its check: for six elements, differences between mean shifts were 0.32 V off, where 0.25 was allowed and predicting no change gives 0.44. That supports a large change's direction, and not its size. The other quantities are unchecked. No measured shift was compared for In. No measured shift was compared for Yb.", "limits": "There is no silicon channel, gate metal or fixed charge, and the layer was put at the interface by hand. The potentials have no explicit long-range electrostatics. PET-MAD's energies favour large dipoles more than r²SCAN's do, so it probably exaggerates differences between layers. The slab's free faces can set its gap. The melt's height is fixed by an assumed volume for each oxide, which the added thickness mostly repeats.", "note": "This is one small glass. Its step scatters from glass to glass by 0.6 to 1.2 V, depending on the layer, so only the mean of many is a prediction. A state's shares are of its weight inside VASP's PAW spheres, and another division would give other shares.", "zero_of_the_shifts": "The blank only adds HfO₂ to HfO₂, which should shift nothing, yet its vacuum step lies 0.26 ± 0.05 V from that of the stack with no layer, for an unknown cause. So the zero of these shifts is unsure by about that much, and those from the blank were mostly more negative than the measured ones. This layer's mean shift is negative from the blank and positive from the stack with no layer, so the calculation doesn't show which way it moves a threshold.", "threshold_shift_of_all_cells_V": {"mean": -0.165, "standard_error": 0.072, "cells": 125, "mean_from_the_stack_with_no_layer": 0.103}, "r2SCAN": {"vacuum_step_hafnia_less_silica_eV": -3.665, "slab_gap_eV": 2.387, "highest_filled_state_shares": {"Si": 0.0, "O": 0.92, "Hf": 0.0, "Yb": 0.07, "In": 0.01}, "lowest_empty_state_shares": {"Si": 0.0, "O": 0.15, "Hf": 0.85, "Yb": 0.0, "In": 0.0}, "threshold_shift_V": 2.138, "largest_force_left_eV_per_angstrom": 0.419, "dopants": {"In": {"effective_coordination_number": 3.83, "oxygen_bond_angstrom": 2.068, "share_of_its_oxygens_on_Si": 0.62, "share_of_its_oxygens_on_Hf": 0.62}, "Yb": {"effective_coordination_number": 4.83, "oxygen_bond_angstrom": 2.174, "share_of_its_oxygens_on_Si": 0.71, "share_of_its_oxygens_on_Hf": 0.33}}, "Si_O_Si_bridges": 37, "oxygens_on_one_Si": 22, "O_O_bonds": 0}, "structure_from_the_learned_potentials": {"cell_angstrom": [10.5, 10.5, 29.0], "elements": "Si Si O O Si O Si O Si Si O O O O O O Si O O Si O O Si O O O O O Si O O O O Si O O Si Si O O Si O Si Si O O Si Si O O O O O O Si O O O O O O O Si O O Si O Si Si O O Si O O O Hf Hf O Hf Hf O Hf Hf O O O O O O Hf O O O O O O O O O Hf Hf O O O Hf Hf O O O Hf O O O O Hf O Hf O O Hf Hf O Hf Hf Hf Hf O O O O O Hf O Hf O O O O O Hf O O O Hf O Yb Yb O O In O O O O In Yb O O O Yb O Yb O Yb", "tags": "10101111000111100010000110110000000110011110001110101001110001100001000111221222111212212211122122212112111212222121112212112121112222112121112211111111111111111111", "positions_angstrom": [[7.541, 0.712, 13.563], [3.743, 7.962, 6.132], [9.63, 8.825, 10.773], [6.683, 7.696, 8.027], [9.649, 9.109, 12.409], [1.215, 7.739, 9.506], [5.354, 0.398, 9.496], [2.719, 5.617, 9.213], [7.82, 4.75, 7.185], [2.595, 2.684, 7.462], [5.491, 1.182, 6.298], [7.973, 8.423, 17.026], [0.892, 5.999, 12.938], [4.407, 0.84, 10.704], [4.769, 3.343, 12.739], [7.615, 5.301, 8.704], [2.109, 6.927, 8.442], [10.08, 1.79, 8.298], [6.305, 6.729, 10.466], [6.416, 6.373, 8.912], [4.412, 10.348, 8.26], [3.906, 3.559, 7.781], [4.159, 0.345, 6.724], [4.311, 5.813, 12.269], [6.438, 9.825, 10.017], [9.396, 4.462, 7.022], [6.704, 4.977, 12.555], [4.822, 4.201, 10.256], [6.806, 7.455, 6.415], [1.114, 6.364, 7.31], [6.284, 1.548, 8.795], [2.072, 2.208, 8.898], [2.573, 7.153, 5.28], [4.028, 4.717, 8.902], [5.128, 5.672, 8.249], [0.425, 1.606, 10.893], [10.474, 8.781, 9.353], [6.64, 1.864, 7.229], [7.368, 5.939, 6.16], [5.724, 8.159, 13.275], [2.487, 7.537, 15.625], [2.605, 3.931, 18.232], [1.022, 2.443, 12.178], [9.496, 8.738, 6.487], [3.752, 9.564, 5.832], [1.523, 3.654, 6.788], [5.152, 9.42, 14.182], [0.745, 1.334, 9.34], [6.646, 6.484, 15.967], [0.493, 5.216, 5.092], [7.898, 0.879, 15.177], [6.892, 3.44, 6.952], [7.697, 3.797, 15.443], [9.544, 8.254, 8.048], [1.056, 6.641, 5.718], [9.401, 7.7, 13.198], [0.732, 10.207, 9.147], [0.402, 9.82, 13.046], [3.296, 7.754, 7.696], [2.926, 1.389, 6.571], [8.011, 1.134, 6.832], [10.37, 3.187, 12.997], [6.459, 7.959, 16.66], [10.473, 7.84, 5.535], [5.292, 7.533, 5.8], [9.605, 1.288, 6.804], [10.063, 10.273, 6.422], [5.274, 4.559, 11.792], [0.107, 3.94, 6.084], [7.954, 8.522, 5.945], [10.096, 2.412, 5.696], [10.45, 6.704, 13.987], [5.021, 2.107, 15.631], [8.461, 2.005, 20.157], [1.852, 4.074, 22.091], [8.571, 0.573, 23.473], [6.701, 2.519, 16.596], [4.57, 7.579, 21.897], [3.325, 0.575, 23.482], [5.986, 2.325, 22.372], [5.17, 3.643, 17.696], [9.96, 0.704, 19.758], [3.646, 3.319, 16.305], [9.822, 4.077, 21.887], [9.772, 1.477, 17.87], [9.821, 0.576, 21.89], [4.621, 2.329, 23.849], [1.888, 2.293, 16.146], [4.57, 0.579, 21.895], [0.738, 5.825, 22.372], [2.194, 3.407, 11.647], [5.528, 7.772, 17.983], [0.965, 2.058, 20.212], [9.819, 7.576, 21.887], [1.851, 7.577, 22.092], [3.176, 9.15, 19.316], [9.869, 2.328, 23.847], [7.429, 9.326, 23.896], [7.428, 5.821, 23.901], [1.5, 9.182, 17.764], [5.985, 9.325, 22.374], [3.674, 4.657, 14.945], [8.523, 5.995, 19.328], [2.178, 2.326, 23.908], [4.566, 7.768, 19.649], [6.92, 0.599, 19.717], [3.7, 2.13, 19.773], [2.179, 9.326, 23.907], [5.842, 9.412, 20.276], [3.323, 7.576, 23.484], [7.1, 0.575, 22.081], [4.571, 4.083, 21.897], [1.85, 0.576, 22.094], [8.54, 9.731, 19.578], [0.738, 2.325, 22.376], [6.108, 2.58, 20.217], [4.453, 4.016, 19.575], [6.047, 5.329, 20.178], [9.87, 9.322, 23.847], [8.574, 7.572, 23.473], [7.771, 4.095, 19.917], [7.427, 2.323, 23.896], [2.689, 0.597, 20.098], [9.595, 7.55, 19.787], [0.737, 9.325, 22.375], [1.588, 5.746, 18.537], [7.101, 4.075, 22.082], [0.284, 7.596, 18.206], [8.231, 9.928, 12.731], [2.653, 9.102, 16.163], [7.097, 7.573, 22.089], [3.323, 4.075, 23.483], [9.869, 5.823, 23.844], [8.574, 4.073, 23.472], [3.485, 5.978, 19.568], [5.714, 9.055, 15.673], [4.62, 5.826, 23.859], [1.74, 0.62, 18.336], [2.177, 5.826, 23.903], [0.923, 2.633, 17.807], [7.69, 2.102, 12.861], [7.728, 3.752, 18.018], [4.622, 9.328, 23.853], [5.983, 5.823, 22.38], [0.651, 9.507, 20.226], [8.525, 5.368, 16.705], [5.358, 6.084, 14.18], [2.469, 6.793, 17.078], [1.946, 1.516, 13.219], [8.727, 10.314, 16.744], [6.978, 0.841, 17.777], [3.676, 10.028, 13.929], [0.596, 6.12, 20.257], [0.96, 7.532, 15.023], [6.487, 8.477, 11.414], [4.047, 1.435, 12.595], [0.232, 9.939, 16.408], [0.128, 4.518, 17.693], [3.627, 7.217, 14.602], [2.594, 4.884, 13.005], [9.489, 5.683, 14.818], [8.464, 3.946, 13.427], [5.953, 0.231, 13.518], [1.603, 10.44, 14.594]]}, "structure_after_r2SCAN": {"cell_angstrom": [10.5, 10.5, 29.0], "elements": "Si Si O O Si O Si O Si Si O O O O O O Si O O Si O O Si O O O O O Si O O O O Si O O Si Si O O Si O Si Si O O Si Si O O O O O O Si O O O O O O O Si O O Si O Si Si O O Si O O O Hf Hf O Hf Hf O Hf Hf O O O O O O Hf O O O O O O O O O Hf Hf O O O Hf Hf O O O Hf O O O O Hf O Hf O O Hf Hf O Hf Hf Hf Hf O O O O O Hf O Hf O O O O O Hf O O O Hf O Yb Yb O O In O O O O In Yb O O O Yb O Yb O Yb", "tags": "10101111000111100010000110110000000110011110001110101001110001100001000111221222111212212211122122212112111212222121112212112121112222112121112211111111111111111111", "positions_angstrom": [[7.162, 0.719, 13.282], [3.743, 7.962, 6.132], [9.615, 8.86, 10.726], [6.683, 7.696, 8.027], [9.474, 9.193, 12.325], [1.214, 7.717, 9.53], [5.309, 0.448, 9.507], [2.726, 5.626, 9.236], [7.82, 4.75, 7.185], [2.595, 2.684, 7.462], [5.491, 1.182, 6.298], [7.374, 8.204, 17.269], [0.14, 5.804, 12.545], [4.375, 0.976, 10.7], [4.262, 3.586, 12.714], [7.615, 5.301, 8.704], [2.109, 6.927, 8.442], [10.08, 1.79, 8.298], [6.25, 6.694, 10.464], [6.416, 6.373, 8.912], [4.412, 10.348, 8.26], [3.906, 3.559, 7.781], [4.159, 0.345, 6.724], [4.021, 5.969, 12.071], [6.347, 9.85, 10.084], [9.396, 4.462, 7.022], [6.378, 4.992, 12.524], [4.757, 4.132, 10.228], [6.806, 7.455, 6.415], [1.114, 6.364, 7.31], [6.284, 1.548, 8.795], [2.072, 2.208, 8.898], [2.573, 7.153, 5.28], [4.028, 4.717, 8.902], [5.128, 5.672, 8.249], [0.364, 1.41, 10.843], [10.486, 8.777, 9.326], [6.64, 1.864, 7.229], [7.368, 5.939, 6.16], [5.396, 8.0, 13.235], [2.123, 7.569, 15.514], [1.857, 3.911, 17.686], [0.755, 2.417, 12.071], [9.496, 8.738, 6.487], [3.752, 9.564, 5.832], [1.523, 3.654, 6.788], [4.819, 9.281, 14.093], [0.759, 1.285, 9.29], [6.186, 6.405, 15.822], [0.493, 5.216, 5.092], [7.383, 0.99, 14.911], [6.892, 3.44, 6.952], [7.104, 3.794, 15.084], [9.544, 8.254, 8.048], [1.056, 6.641, 5.718], [9.116, 7.838, 13.183], [0.786, 10.166, 9.041], [0.208, 9.895, 13.014], [3.296, 7.754, 7.696], [2.926, 1.389, 6.571], [8.011, 1.134, 6.832], [9.954, 2.821, 12.93], [5.92, 7.807, 16.585], [10.473, 7.84, 5.535], [5.292, 7.533, 5.8], [9.605, 1.288, 6.804], [10.063, 10.273, 6.422], [4.982, 4.658, 11.724], [0.107, 3.94, 6.084], [7.954, 8.522, 5.945], [10.096, 2.412, 5.696], [10.025, 6.613, 13.766], [4.385, 2.146, 15.077], [7.543, 1.96, 19.705], [0.864, 3.986, 21.581], [7.584, 0.484, 22.963], [6.058, 2.482, 16.136], [3.582, 7.49, 21.388], [2.337, 0.487, 22.972], [4.998, 2.236, 21.862], [4.396, 3.561, 17.215], [8.995, 0.664, 19.266], [2.934, 3.295, 15.808], [8.834, 3.989, 21.377], [8.994, 1.436, 17.418], [8.833, 0.487, 21.381], [3.633, 2.24, 23.339], [1.274, 2.108, 15.78], [3.583, 0.49, 21.385], [-0.25, 5.737, 21.863], [1.582, 3.614, 11.416], [4.733, 7.63, 17.662], [0.057, 1.957, 19.739], [8.832, 7.488, 21.378], [0.863, 7.488, 21.583], [2.243, 9.069, 19.047], [8.881, 2.239, 23.337], [6.441, 9.238, 23.387], [6.44, 5.732, 23.392], [0.638, 8.996, 17.442], [4.998, 9.237, 21.865], [2.907, 4.821, 14.666], [7.669, 5.846, 18.909], [1.19, 2.237, 23.398], [3.568, 7.626, 19.188], [5.959, 0.52, 19.263], [2.767, 2.069, 19.237], [1.191, 9.237, 23.397], [4.857, 9.35, 19.797], [2.335, 7.487, 22.974], [6.112, 0.486, 21.571], [3.583, 3.994, 21.387], [0.863, 0.487, 21.584], [7.558, 9.741, 19.267], [-0.25, 2.236, 21.866], [5.165, 2.476, 19.757], [3.582, 3.931, 19.059], [5.135, 5.245, 19.708], [8.882, 9.233, 23.337], [7.586, 7.483, 22.964], [6.889, 4.012, 19.5], [6.439, 2.234, 23.386], [1.822, 0.52, 19.659], [8.607, 7.526, 19.187], [-0.251, 9.236, 21.866], [0.733, 5.662, 18.165], [6.113, 3.987, 21.572], [-0.572, 7.327, 17.725], [8.062, 10.038, 12.584], [1.956, 9.153, 15.942], [6.109, 7.484, 21.579], [2.335, 3.986, 22.974], [8.882, 5.734, 23.334], [7.586, 3.984, 22.962], [2.566, 5.813, 19.253], [5.603, 9.079, 15.565], [3.632, 5.737, 23.349], [0.923, 0.484, 17.907], [1.19, 5.737, 23.394], [0.241, 2.477, 17.414], [7.074, 2.126, 12.591], [6.928, 3.635, 17.621], [3.634, 9.239, 23.343], [4.996, 5.734, 21.87], [-0.376, 9.353, 19.665], [7.98, 5.218, 16.449], [4.921, 5.924, 14.086], [1.864, 7.025, 17.072], [1.896, 1.703, 13.077], [7.885, 10.142, 16.37], [6.162, 0.788, 17.346], [3.395, 10.013, 13.914], [-0.315, 5.994, 19.81], [0.793, 7.17, 14.69], [6.194, 8.436, 11.408], [4.013, 1.5, 12.622], [-0.64, 9.665, 16.138], [-0.62, 4.336, 17.334], [3.533, 7.371, 14.838], [2.109, 5.134, 12.553], [9.038, 5.646, 14.633], [8.146, 3.881, 13.178], [5.665, 0.018, 13.285], [1.36, 10.686, 14.463]]}, "run_times": ["melt and quench of 2 cells with the learned potential PET-MAD, 64 runs (164 atoms): 4,088 to 6,541 s each on 4 vCPUs (AMD EPYC).", "r²SCAN relaxation in VASP, 127 runs (164 atoms): 902 to 9,894 s each on 16 vCPUs (AMD EPYC, Intel Xeon).", "HSE06 single point in VASP, 4 runs (164 atoms): 1,234 to 2,274 s each on 16 vCPUs (AMD EPYC).", "r²SCAN relaxation in VASP, with no result as it passed its time limit: 24,004 s on 16 vCPUs (AMD EPYC)."]}